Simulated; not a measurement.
{"formula": "KCd2Zn2P3", "space_group": "R-3m", "property": "plasma frequency and Fermi velocity", "method": {"name": "r²SCAN", "program": "The DFT code and BoltzTraP2 26.3.1", "known_error": "In our tests on 28 metals, its plasma frequencies missed the measured ones by 13% in the median and were mostly too high, most of all in the magnets Fe and FeSn, at 1.7 and 2.6 times the measured."}, "caution": "Some of these results are doubtful; see the notes after them.", "structure": {"cell": {"a": 4.295, "c": 33.701}, "sites": [["K", "3a", 0, 0, 0], ["Cd", "6c", 0, 0, 0.4144], ["Zn", "6c", 0, 0, 0.1963], ["P", "3b", 0, 0, 0.5], ["P", "6c", 0, 0, 0.2666]], "relaxed_in": "r²SCAN", "starting_structure": "a calculated one from the Open Quantum Materials Database"}, "values": {"plasma_frequency_eV": null, "rms_fermi_velocity_1e5_m_per_s": null, "resistivity_times_mean_free_path_1e-16_ohm_m2": null}, "ground_state": {"method": "r²SCAN", "program": "dft", "energy_above_hull_meV_per_atom": 67, "magnetic_order": "none"}, "notes_on_the_results": {"notes": ["BoltzTraP2 interpolated the bands from 2520 irreducible k-points. The sums over the Fermi surface are at 300 K, without spin–orbit coupling. The plasma frequency is Drude's, unscreened. All electrons are taken to have one mean free path λ, which isn't calculated. Correlations that make electrons heavier are left out. The figures below failed a check, so they are only a guide, and aren't given as values.", "The plasma frequency is 0.40 eV in the ab plane and 0.12 along c, with a root mean square of 0.33. The root-mean-square velocity is 2.71 × 10⁵ m/s. On their own k-mesh, these sums have 0.013 states per eV and atom at the Fermi level.", "The resistivity times λ is 1000 × 10⁻¹⁶ Ω m² in the ab plane and 6200 along c, with a harmonic mean of 1400. A product of over 999 isn't given as a value, since it is only rough, and the k-mesh's noise can make it far too low.", "With under 0.02 states per eV and atom at the Fermi level the sums are unsure, since the k-meshes may miss or misjudge such small pockets of carriers. The valence and conduction bands overlap by next to nothing, if at all, so the number of carriers depends strongly on the temperature.", "A plasma frequency under 0.2 eV may be mostly the k-mesh's noise.", "The remaining notes are on the crystal's structure and ground state.", "The crystal lies 67 meV per atom above another structure of this formula, one from our own calculations in space group R-3m too but with its atoms arranged differently.", "The ground state's bands, in r²SCAN, touch or overlap only slightly, and that functional can close a real gap."]}, "run_times": {"this_property": ["r²SCAN single point with band energies (8 atoms, 338 k-points, bands at 60 k-points): 32 s on 4 vCPUs (Intel Xeon).", "r²SCAN single point with band energies, 8 runs (8 atoms, 338 k-points): from 9 s (bands at 320 k-points) to 48 s (bands at 2,520 k-points) on 16 vCPUs, summing to 2.9 min.", "BoltzTraP2, band interpolation and Boltzmann transport, 5 runs (8 atoms, 5 bands): from 4 s (130 irreducible k-points) to 57 s (2,520 irreducible k-points) on 4 vCPUs (AMD EPYC), summing to 80 s.", "Together these used 53 vCPU-minutes."]}}